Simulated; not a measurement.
{"formula": "BaCr5S8", "space_group": "C2/m", "property": "lattice thermal conductivity", "of": {"temperature_K": 300}, "method": {"name": "harmonic phonons by finite displacements in r²SCAN", "program": "Our DFT code for the forces and phonopy 4.13 for the interpolation, with our own scripts for the force constants and sums", "known_error": "In our tests of r²SCAN, 11 of 136 crystals with a measured structure had an imaginary mode, and in 7 crystals whose lowest mode was at 20i to 73i cm⁻¹, VASP's lay within 9 cm⁻¹ of it."}, "notes": ["The electrons are smeared by 0.15 eV, which weakens any anomaly that comes from the Fermi surface.", "The k-points can move a metal's low modes far: in our tests a denser mesh raised one by half in one metal, and made a large imaginary one real in another.", "Wavevectors q are in the reciprocal axes of the conventional cell.", "The remaining notes are on the crystal's structure and ground state.", "Without a U, r²SCAN can turn an insulating sulfide or selenide with moments into a metal, as r²SCAN did GaV₄S₈ in our tests, though most such metals had no gap in HSE06 either.", "r²SCAN can give a metal moments that are too large, or that the real one lacks, and can choose the wrong order.", "r²SCAN's large moments on Cr made several metals' volumes over 5% too large in our tests.", "r²SCAN puts the magnetic metals Cr, Fe and Co too low in energy beside many of their compounds, so this crystal's energy above the hull may be too high."], "caution": "The crystal's structure or ground state is in some doubt; see the notes after the results.", "structure": {"cell": {"a": 17.494, "b": 3.574, "c": 8.576, "beta": 105.42}, "sites": [["Ba", "2a", 0, 0, 0], ["Cr", "2d", 0, 0.5, 0.5], ["Cr", "4i", 0.1568, 0, 0.4711], ["Cr", "4i", 0.2056, 0, 0.8384], ["S", "4i", 0.0739, 0, 0.653], ["S", "4i", 0.2642, 0, 0.3445], ["S", "4i", 0.3359, 0, 0.0136], ["S", "4i", 0.4182, 0, 0.6856]], "relaxed_in": "r²SCAN", "starting_structure": "a calculated one from the Alexandria database"}, "values": {"conductivity_W_per_m_K": null}, "ground_state": {"method": "r²SCAN", "program": "our DFT code", "energy_above_hull_meV_per_atom": 23, "magnetic_order": "antiferromagnetic", "kind_of_order_is_decided_in_this_method": false}, "notes_on_the_results": {"notes": ["No conductivity was calculated, since the Boltzmann equation needs every phonon to be real.", "There are imaginary modes at 2 of the 6 wavevectors that were calculated. The lowest calculated mode is 23i cm⁻¹ at q = (1/2, 1/2, 0). It has 100% of its kinetic energy on Ba, and moves the atoms mostly along a. Ba moves furthest. So in r²SCAN the crystal would distort at 0 K, but that functional can invent such a mode in a magnetic metal. In our test it gave a stable ferromagnet (hcp Co) a mode of about 250i cm⁻¹ in two codes, where PBEsol has a real one at 266 cm⁻¹.", "The remaining notes are on the crystal's structure and ground state.", "The magnetic order is undecided, since the lowest states are too close to rank with confidence.", "The ground state's Fermi level lies about 0.1 eV above a gap of about 0.9 eV, with 2 electrons between them for every 28 atoms."]}, "run_times": {"this_property": ["Our DFT code, r²SCAN single point, 168 runs (spin-polarised): from 81 s (28 atoms, 96 k-points) to 14 min (56 atoms, 144 k-points) on 16 vCPUs (AMD EPYC), summing to 14 h.", "phonopy, phonon spectrum and thermal properties from given force constants (14 atoms): 2 s on 4 vCPUs (AMD EPYC).", "phonopy, phonon density of states from given force constants (14 atoms): 2 s on 4 vCPUs (AMD EPYC).", "Together these used 217 vCPU-hours."]}}